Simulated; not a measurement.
{"formula": "Ca2Bi2Se5", "space_group": "P-3m1", "property": "point defect", "of": {"defect": "interstitial Se"}, "method": {"name": "HSE06 supercell at one k-point, with the atoms held where r²SCAN+rVV10 left them after a search in PBEsol, and corrected for its size", "program": "VASP 6.6.1, with our DFT code for the band gap and the permittivities, and pydefect 0.10.1 for the correction"}, "notes": ["Charges from +2 to −2 were calculated, in a supercell of 63 atoms whose images lie 11.0 Å apart. There, at one mean-value k-point, away from Γ, VASP relaxed 16 defect structures with PBEsol, and then, with r²SCAN+rVV10, the best at each charge that the defect held. A relaxation stops, often at its first step in the second functional, once it is predicted to gain under 4 meV more in the first or 8 meV in the second, and that gain is counted. One that runs out of steps may have up to 50 meV left. The size correction (after Kumagai and Oba) uses a static permittivity of 12 to 37 by axis.", "Only its likeliest places were calculated, so a lower one may have been missed. Only the nearest neighbours are listed, so longer bonds may be left out.", "The remaining notes are on the crystal's structure and ground state.", "The ground state's two gaps alone don't show whether spin–orbit coupling has inverted the bands.", "Without spin–orbit coupling, the gap in r²SCAN+rVV10 of a compound of Pb, Bi or Po can be far wider than the real one, as it is in PbTe and Bi₂Te₃.", "With spin–orbit coupling a gap in r²SCAN+rVV10 is usually too narrow, unless the bands are inverted, so it needn't be nearer the real one than the gap without."], "values": {"host_band_gap_eV": 1.44, "stable_charges": [2, 0], "transition_levels": [{"charges": "+2/0", "above_valence_band_eV": 0.43, "below_conduction_band_eV": 1.01}]}, "structure": {"cell": {"a": 4.163, "c": 16.638}, "sites": [["Ca", "2d", "1/3", "2/3", 0.1027], ["Bi", "2c", 0, 0, 0.3227], ["Se", "1a", 0, 0, 0], ["Se", "2d", "1/3", "2/3", 0.4147], ["Se", "2d", "1/3", "2/3", 0.7955]], "relaxed_in": "r²SCAN+rVV10", "starting_structure": "a calculated one, made by putting other elements into a structure from the Materials Project or the Crystallography Open Database and relaxing it with the learned potential PET-OMat"}, "ground_state": {"method": "r²SCAN+rVV10", "program": "our DFT code", "energy_above_hull_meV_per_atom": 15, "magnetic_order": "none"}, "notes_on_the_results": {"notes": ["VASP then ran HSE06 on four of the defect's structures and on the perfect cell, with the atoms held. Those are the states that were stable in r²SCAN or might become so, and the hybrid hasn't tested any other charge. The valence-band top is the perfect cell's highest level, moved by r²SCAN's step from its k-point to the true top, and the gap of 1.4 eV is HSE06's by our DFT code. These values leave out spin–orbit coupling, which narrows the ground state's gap by 0.69 eV.", "As the Fermi level rises through the gap, the defect's charge goes from +2 to 0. (+2/0) lies 0.43 eV above the valence-band top and 1.01 eV below the conduction-band bottom. It takes more than one electron at once (negative U), and there the charge +1 lies 0.30 eV higher. No negative state was found to be stable in the gap (though the crossing (0/−2) lies only 0.13 eV inside the conduction band).", "Counting from the valence-band top, the study from r²SCAN+rVV10's energies, in the same gap, has (+2/0) at 0.39 eV.", "At a charge of 0, it has 1 Se at 2.38 Å and 1 Bi at 2.71 Å, and one Se atom has moved 1.2 Å away from it. At a charge of +2, it has 3 Se at 2.39 to 2.56 Å."], "on_the_method": {"known_error": "This sort of defect wasn't checked systematically, but donors' levels deeper than 0.1 eV were 0.3 eV from measured ones on average, and anion vacancies' 0.5 eV."}}, "run_times": {"this_property": ["Our DFT code, r²SCAN single point, 2 runs (9 atoms): 6 s (36 k-points) and 13 s (225 k-points) on 4 vCPUs (AMD EPYC).", "Our DFT code, r²SCAN single point with band energies, 2 runs (9 atoms, 36 k-points): 7 s (bands at 5 k-points) and 18 s (bands at 59 k-points) on 4 vCPUs (AMD EPYC).", "Our DFT code, HSE06 single point (9 atoms, 98 k-points): 47 s on 16 vCPUs (AMD EPYC).", "Our DFT code, r²SCAN single point with band energies (9 atoms, 98 k-points, bands at 4 k-points): 9 s on 4 vCPUs (AMD EPYC).", "Our DFT code, r²SCAN DFPT Γ-point phonons, permittivity and Born charges with their ground state (9 atoms, 144 k-points, further k-points of its own for the field's response): 55 s on 16 vCPUs (AMD EPYC).", "pydefect, finite-size charge corrections, 18 runs: 2 to 4 s each on 4 vCPUs (AMD EPYC), summing to 52 s.", "Its runs, timed or not, include those on the perfect crystal, and the semilocal search for the defect's structures."]}}